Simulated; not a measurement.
{"formula": "CsCdP", "space_group": "P4/nmm", "property": "refractive index and optical absorption", "method": {"name": "r²SCAN+rVV10 by independent particles, moved to HSE06's gap, without excitons, local fields, phonons or spin–orbit coupling", "program": "dft", "known_error": "In our tests on 54 crystals with direct gaps over 1.2 eV, it missed the refractive index measured below the gap by 3% on average, while Abbe numbers were about a quarter too high, and absorption near the edge was often only half the measured."}, "notes": ["The onsets share the error of HSE06's gap. In our tests on 150 semiconductors to which it gave 1 to 4 eV, HSE06 missed the measured gap by 0.3 eV on average, and was up to about 1 eV too narrow in ionic ones."], "caution": "Some of these results are doubtful; see the notes after them.", "values": {"refractive_index_at_long_wavelengths": 2.79, "electronic_permittivity": 7.81, "refractive_index_at_589_nm": 3.23, "refractive_index_at_589_nm_by_polarisation": {"across c": 3.34, "along c": 2.99}, "birefringence_at_long_wavelengths": 0.204, "birefringence_at_589_nm": 0.349, "abbe_number": null, "onset_of_direct_absorption_at_1_per_μm_eV": 1.77, "onset_above_band_gap_eV": 0.71, "onset_of_direct_absorption_at_10_per_μm_eV": 2.74, "direct_absorption_at_589_nm_per_μm": 4.9, "efficiency_of_an_ideal_solar_cell_0.5_μm_thick_by_direct_absorption_percent": 16.3}, "structure": {"origin_choice": 2, "cell": {"a": 4.526, "c": 8.504}, "sites": [["Cs", "2c", 0.25, 0.25, 0.3557], ["Cd", "2a", 0.75, 0.25, 0], ["P", "2c", 0.25, 0.25, 0.8216]], "relaxed_in": "r²SCAN+rVV10", "starting_structure": "a calculated one, made by putting other elements into a structure from the Materials Project or the Crystallography Open Database and relaxing it with the learned potential PET-OMat"}, "ground_state": {"method": "r²SCAN+rVV10", "program": "dft", "energy_above_hull_meV_per_atom": 0, "magnetic_order": "none"}, "notes_on_the_results": {"notes": ["Every transition is moved up by 0.42 eV, which makes the least direct gap 1.13 eV, as in HSE06. The band gap in HSE06 is 1.06 eV, and without phonons nothing is absorbed between the two.", "The transition across r²SCAN+rVV10's least direct gap, at Γ, is forbidden or nearly so: its Kane energy 2|p|²/m is under 0.01 eV. The first transition at that point whose mean Kane energy is 1 eV or more lies 0.64 eV higher.", "Direct absorption that is under 1 per μm, but can still matter in a thick piece, begins at the least direct gap of 1.13 eV.", "Some polarisation reaches 1 per μm at 1.76 eV, and at 2.50 eV all of them do, a spread of 0.73 eV. By axis, it is first reached at 1.76 eV across c and 2.50 eV along c.", "Up to 8 eV, the mean ε₂, smoothed by 0.1 eV, has a peak of 13 at 4.0 eV.", "Light of 589 nm lies above the direct gap, so the index there is the real part of a complex one, which we haven't tested and which can change fast with the wavelength. The mean index rises by 0.1830 from 656 to 486 nm, for an Abbe number of 12.2, which doesn't count, since the crystal absorbs at or near those wavelengths.", "Sunlight (AM1.5G) offers 45.1 mA/cm² above the band gap of 1.06 eV, of which a film 500 nm thick on a mirror, with no reflection at its front, absorbs 23.5 by direct transitions. With only the radiative loss of a perfect absorber with that gap, a film's efficiency would be 16.3%.", "The remaining notes are on the crystal's structure and ground state.", "The crystal's strongest bonds, judged by their lengths, formed layers before its relaxation, and now form a three-dimensional network.", "At its size, the gap in r²SCAN+rVV10 is typically 20 to 40% too narrow, by our tests, and can be under half the real one."]}, "run_times": {"this_property": ["HSE06 single point with band energies (6 atoms, 108 k-points, bands at 1 k-point): 13 s on 16 vCPUs (Intel Xeon).", "r²SCAN+rVV10 single point with independent-particle optics (6 atoms, 192 k-points, 48-point k-mesh for the optics, 66 bands, k·p interpolation between the k-points): 51 s on 4 vCPUs (Intel Xeon).", "r²SCAN+rVV10 single point with independent-particle optics (6 atoms, 192 k-points, 1 k-point for the optics, 11 empty bands): 14 s on 4 vCPUs (Intel Xeon).", "Together these used 7.8 vCPU-minutes."]}}